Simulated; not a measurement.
{"formula": "Mg2In12Sn5", "space_group": "C2/m", "property": "Bader charges", "method": {"name": "r²SCAN, with Bader's analysis of the density", "program": "our DFT code", "known_error": "In our tests on over 100 crystals, our DFT code's and VASP's mean charges of an element differed by 0.01 e in the median, and by about 0.3 e at most, in perchlorates, where our DFT code's match a calculation with all the electrons."}, "notes": ["Sites are numbered by element in the order of the structure's list, and are given only where an element's atoms differ by 0.05 e or more.", "A Bader charge is not an oxidation state: in a salt it's usually smaller, and in an alloy it also counts how the atoms share the space.", "Our own script averages the atoms' charges, and gives any maximum of the density on a bond between two like atoms of a non-metal or metalloid to those atoms.", "Electrons between the atoms, as in an electride, count as an atom's unless the density has a maximum there.", "The values leave out spin–orbit coupling.", "The remaining notes are on the crystal's structure and ground state.", "r²SCAN puts grey tin, the reference for Sn, about 0.1 eV per atom too far below white tin, the metal (against the real difference in Mehl et al., arXiv:2010.07168). So a metal's formation energy can be about 0.1 eV too high for each Sn atom, as our fit to measured intermetallics also finds, with a wide scatter. That changes its energy above the hull only where elemental Sn is a competing phase."], "caution": "The crystal's structure or ground state is in some doubt; see the notes after the results.", "structure": {"cell": {"a": 18.589, "b": 9.091, "c": 6.077, "beta": 92.52}, "sites": [["Mg", "4g", 0, 0.1912, 0], ["In", "4i", 0.1293, 0, 0.1027], ["In", "4i", 0.489, 0, 0.7436], ["In", "8j", 0.1074, 0.2523, 0.6517], ["In", "8j", 0.153, 0.3207, 0.1888], ["Sn", "2c", 0, 0, 0.5], ["Sn", "4i", 0.2163, 0, 0.6616], ["Sn", "4i", 0.288, 0, 0.213]], "relaxed_in": "r²SCAN", "starting_structure": "a calculated one from the Alexandria database"}, "values": {"mean_charges_e": {"Mg": 1.45, "In": -0.17, "Sn": -0.17}, "charges_of_unlike_sites_e": {"In1": -0.43, "In2": -0.27, "In3": -0.13, "In4": -0.02, "Sn1": -0.33, "Sn2": -0.15, "Sn3": -0.13}, "mean_basin_volumes_Å3": {"Mg": 8.3, "In": 28.5, "Sn": 30.9}}, "ground_state": {"method": "r²SCAN", "program": "our DFT code", "energy_above_hull_meV_per_atom": 92, "magnetic_order": "none"}, "notes_on_the_results": {"notes": ["The remaining notes are on the crystal's structure and ground state.", "The crystal's relaxation moved far from the starting structure."]}, "run_times": {"this_property": ["Our DFT code, r²SCAN single point with Bader charges (19 atoms, 192 k-points): 33 s on 16 vCPUs (Intel Xeon)."]}}